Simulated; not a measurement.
{"formula": "SrPt2", "space_group": "Fd-3m", "property": "surface energy and work function", "of": {"face": "(1 0 0)", "terminations": ["2 Pt, with Sr at 0.98 Å beneath it as cut", "Sr, with 2 Pt at 0.98 Å beneath it as cut"]}, "method": {"name": "r²SCAN on a slab", "program": "dft", "known_error": "In our r²SCAN tests, work functions were 0.2 eV too low on average and up to 0.7 (37 faces of 16 crystals), and five elements' mean surface energies within 21% of measurement; compounds' are untested."}, "notes": ["The surface stress is rough: in our test on one face of a metal, it went from 0.8 to 1.9 N/m with the mesh and the thickness.", "The cut breaks 32.7 Sr–Pt (3.24 Å), 13.1 Pt–Pt (2.77 Å) and 6.5 Sr–Sr (3.39 Å) bonds per nm², for the two new faces together.", "The slab's two sides differ, so its energy and stress are their means, and any pair of numbers is in the order of the terminations.", "The slab is bare and stoichiometric. A learned potential (PET-OMat) chose its cut and starting positions, from which r²SCAN relaxed it, with its middle held. A reconstruction may have been missed, and no other thickness was tried.", "The values leave out spin–orbit coupling."], "values": {"mean_surface_energy_J_per_m2": 1.29, "work_function_eV": [4.23, 2.35], "mean_tensile_surface_stress_averaged_over_directions_N_per_m": 1.9, "outer_atoms_move_out_from_slab_middle_A": [{"Pt": -0.24}, {"Sr": 0.06}]}, "structure": {"origin_choice": 2, "cell": {"a": 7.821}, "sites": [["Sr", "8a", 0.125, 0.125, 0.125], ["Pt", "16d", 0.5, 0.5, 0.5]], "relaxed_in": "r²SCAN", "starting_structure": "a calculated one from the Materials Project", "slab": {"atoms": 24, "thickness_A": 15.6, "surface_cell": {"a": 5.53, "b": 5.53, "gamma": 90.0}}}, "ground_state": {"method": "r²SCAN", "program": "dft", "energy_above_hull_meV_per_atom": 0, "magnetic_order": "none"}, "notes_on_the_results": {"notes": ["Another cut of this face gives 1.19 J/m².", "Another cut of this face gives 1.22 J/m²."]}, "run_times": {"this_property": ["The learned potential PET-OMat, first guess at the structure, which DFT may not use (6 atoms): 7 s on 4 vCPUs (Intel Xeon).", "The learned potential PET-OMat, screening and relaxations of candidate slabs, 3 runs (at most 112 atoms): from 34 s (1 face) to 84 s (7 faces) on 16 vCPUs (AMD EPYC), summing to 2.5 min.", "r²SCAN relaxation in a fixed cell, 2 runs (cell with vacuum, 4 steps): 36 s (18 atoms, 49 k-points) and 2.4 min (48 atoms, 25 k-points) on 4 vCPUs.", "r²SCAN relaxation in a fixed cell, 5 runs (cell with vacuum): from 32 s (24 atoms, 49 k-points, 4 steps) to 90 s (48 atoms, 28 k-points, 4 steps) on 16 vCPUs (AMD EPYC), summing to 4.9 min.", "r²SCAN single point, 6 runs: from 36 s (6 atoms, 1,500 k-points) to 2.6 min (12 atoms, 900 k-points) on 4 vCPUs, summing to 7.5 min.", "r²SCAN single point (36 atoms, 60 k-points, cell with vacuum): 4 s on one H100 GPU.", "r²SCAN single point, 6 runs: from 35 s (24 atoms, 100 k-points, cell with vacuum) to 2.0 min (48 atoms, 50 k-points, cell with vacuum) on 16 vCPUs (AMD EPYC), summing to 7.1 min.", "Together these used 4.6 vCPU-hours and 4 s of an H100.", "These runs were for 7 cuts of its faces together."]}}